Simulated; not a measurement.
{"formula": "Ba3Lu2WO9", "space_group": "P-3m1", "property": "electric field gradients and quadrupole couplings", "method": {"name": "r²SCAN", "program": "dft", "known_error": "In our tests on 74 crystals, 83 quadrupole couplings of various elements lay typically 10% from the measured ones, and within 25% four times in five, though small ones can be far off."}, "notes": ["The gradients are for atoms at rest. Vzz is the tensor's principal value of largest size. A coupling is the size of eQVzz/h, for the isotope's tabulated quadrupole moment Q (Stone, IAEA, INDC(NDS)-0833, 2021). A site's number counts its element's sites in the structure's order.", "Spin–orbit coupling is left out, which can move the gradients at and beside Lu and W. In our tests it moved some heavy elements' by next to nothing, and Bi's in Bi₂Se₃ by over half.", "We haven't compared a gradient at W with measurement, so the known error doesn't cover it.", "The remaining notes are on the crystal's structure and ground state.", "The gap in r²SCAN is typically 20 to 30% too narrow, by our tests.", "With spin–orbit coupling a gap in r²SCAN is usually too narrow, so it needn't be nearer the real one than the gap without."], "structure": {"cell": {"a": 5.965, "c": 7.3}, "sites": [["Ba", "1a", 0, 0, 0], ["Ba", "2d", "1/3", "2/3", 0.3176], ["Lu", "2d", "1/3", "2/3", 0.8326], ["W", "1b", 0, 0, 0.5], ["O", "3e", 0.5, 0, 0], ["O", "6i", 0.1533, 0.8467, 0.6509]], "relaxed_in": "r²SCAN", "starting_structure": "a guess, made by putting other elements into another crystal's structure, and relaxing or resizing it with learned potentials"}, "values": {"sites": {"Ba1": {"Vzz_1e21_V_per_m2": 3.94, "asymmetry": 0.0, "isotope": "137Ba", "quadrupole_coupling_size_MHz": 22.5, "highest_NQR_line_MHz": 11.2}, "Ba2": {"Vzz_1e21_V_per_m2": -2.32, "asymmetry": 0.0, "isotope": "137Ba", "quadrupole_coupling_size_MHz": 13.2, "highest_NQR_line_MHz": 6.62}, "Lu": {"Vzz_1e21_V_per_m2": 0.093, "asymmetry": 0.0, "isotope": "175Lu", "quadrupole_coupling_size_MHz": 7.88, "highest_NQR_line_MHz": 1.69}, "W": {"Vzz_1e21_V_per_m2": 3.28, "asymmetry": 0.0}, "O1": {"Vzz_1e21_V_per_m2": -2.57, "asymmetry": 0.1, "Vzz_axis": "towards a neighbouring Lu", "isotope": "17O", "quadrupole_coupling_size_MHz": 1.59, "highest_NQR_line_MHz": 0.477}, "O2": {"Vzz_1e21_V_per_m2": 0.73, "asymmetry": 0.09, "Vzz_axis": "at 21° to its shortest bond (to W)", "isotope": "17O", "quadrupole_coupling_size_MHz": 0.453, "highest_NQR_line_MHz": 0.136}}}, "ground_state": {"method": "r²SCAN", "program": "dft", "energy_above_hull_meV_per_atom": 0, "magnetic_order": "none"}, "notes_on_the_results": {"notes": ["By Löwdin's projections, O1's p orbital along the axis of Vzz holds 1.68 electrons, and the two across it 1.65 each on average; O2's p orbital along the axis of Vzz holds 1.64 electrons, and the two across it 1.66 each on average. These counts move charge from anions to cations, so they compare only between sites with like neighbours, and to about 0.03 electron. In our tests an imbalance of under 0.2 electron followed the gradient poorly."]}, "run_times": {"this_property": ["r²SCAN single point with electric field gradients (15 atoms, 240 k-points): 29 s on 4 vCPUs (Intel Xeon).", "r²SCAN single point (15 atoms, 240 k-points): 34 s on 4 vCPUs (Intel Xeon).", "Together these used 4.2 vCPU-minutes."]}}